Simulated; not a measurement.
{"formula": "Au2Zn3Al", "space_group": "Cmcm", "property": "Bader charges", "method": {"name": "r²SCAN, with Bader's analysis of the density", "program": "our DFT code", "known_error": "In our tests on over 100 crystals, our DFT code's and VASP's mean charges of an element differed by 0.01 e in the median, and by about 0.3 e at most, in perchlorates, where our DFT code's match a calculation with all the electrons."}, "notes": ["Sites are numbered by element in the order of the structure's list, and are given only where an element's atoms differ by 0.05 e or more.", "A Bader charge is not an oxidation state: in a salt it's usually smaller, and in an alloy it also counts how the atoms share the space.", "Our own script averages the atoms' charges, and gives any maximum of the density on a bond between two like atoms of a non-metal or metalloid to those atoms.", "Electrons between the atoms, as in an electride, count as an atom's unless the density has a maximum there.", "The values leave out spin–orbit coupling."], "values": {"mean_charges_e": {"Au": -1.18, "Zn": 0.24, "Al": 1.63}, "charges_of_unlike_sites_e": {"Zn1": -0.11, "Zn2": 0.42}, "mean_basin_volumes_Å3": {"Au": 23.7, "Zn": 16.9, "Al": 8.8}}, "structure": {"cell": {"a": 12.991, "b": 7.455, "c": 4.411}, "sites": [["Au", "8g", 0.113, 0.1347, 0.25], ["Zn", "4c", 0, 0.4298, 0.25], ["Zn", "8g", 0.2209, 0.8256, 0.25], ["Al", "4c", 0, 0.7889, 0.25]], "relaxed_in": "r²SCAN", "starting_structure": "a calculated one from the Alexandria database"}, "ground_state": {"method": "r²SCAN", "program": "our DFT code", "energy_above_hull_meV_per_atom": 108, "magnetic_order": "none"}, "run_times": {"this_property": ["Our DFT code, r²SCAN single point with Bader charges (12 atoms, 420 k-points): 12 s on 16 vCPUs (AMD EPYC)."]}}